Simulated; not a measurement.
{"formula": "Ni9Al2Sn", "space_group": "P4/mmm", "property": "optical response and colour of a metal", "method": {"name": "r²SCAN", "program": "dft", "known_error": "In our tests on 21 metals, its reflectance near 633 nm missed the measured one by 4 percentage points in the median, but by 19 to 28 in copper, TiN and AuAl₂, and in an earlier test by 38 in VN."}, "notes": ["The spectrum is that of independent particles, without local fields or spin–orbit coupling. The free electrons' damping isn't calculated, but taken as 0.1 eV. The transitions between bands are smeared by 0.1 eV, and their lifetimes, which would smooth peaks and dips, are left out.", "A reflectance is a flat surface's at normal incidence, and the colour is that of its mirror reflection in daylight. They and ε are means over polarisations. The film is free-standing and has that mean ε, and the sunlight is AM1.5G. The sphere is far smaller than the wavelength, and a value for a range is a mean over photon energy.", "These are the figures of the magnetic order that is given, and can change much with that order. The plasma energy and colour can be far off if the moments are false.", "The lowest plasmon is taken as the first energy at which ε₁ rises through zero with an ε₂ under 2, or under 5 if that zero is sharp. The strongest peak of energy loss can lie far higher. Over 8 eV ε₁ often grazes zero, so the plasmon can be many eV wide, and another zero could have counted. Its energy hasn't been tested against measurement."], "caution": "The crystal's structure or ground state is in some doubt; see the notes after the results.", "structure": {"cell": {"a": 3.595, "c": 10.68}, "sites": [["Ni", "1a", 0, 0, 0], ["Ni", "2e", 0, 0.5, 0.5], ["Ni", "2g", 0, 0, 0.3385], ["Ni", "4i", 0, 0.5, 0.1787], ["Al", "2h", 0.5, 0.5, 0.3392], ["Sn", "1c", 0.5, 0.5, 0]], "relaxed_in": "r²SCAN", "starting_structure": "a calculated one from the Alexandria database"}, "values": {"unscreened_plasma_energy_of_free_electrons_eV": 3.2, "least_unscreened_plasma_energy_over_polarisations_eV": 2.9, "polarisation_of_plasmon_and_onset": "across c", "lowest_plasmon_eV": 18.2, "interband_onset_eV": null, "reflectance_percent": {"450 nm": 59, "550 nm": 67, "633 nm": 68, "650 nm": 68}, "permittivity_at_633_nm": {"ε1": -13, "ε2": 24}, "interband_ε2": {"0.5 eV": 36, "0.75 eV": 60, "1 eV": 68, "1.25 eV": 60, "1.5 eV": 42, "2 eV": 23, "3 eV": 8.7, "5 eV": 7.6}, "plasmonic_quality_−ε1/ε2_at_633_nm": 0.52, "colour_CIELAB": {"L*": 86, "a*": -3, "b*": 7, "C*": 8}, "sunlight_absorbed_by_an_opaque_piece_percent": 34, "daylight_through_a_10_nm_film_percent": 21, "width_of_hyperbolic_range_eV": 0.0, "absorption_of_a_small_sphere_in_water_um2_per_um3": {"400 to 700 nm": 19, "700 to 1350 nm": 2.9}, "mean_interband_ε2_from_800_to_2500_nm": 56}, "ground_state": {"method": "r²SCAN", "program": "dft", "energy_above_hull_meV_per_atom": 11, "magnetic_order": "ferromagnetic", "kind_of_order_is_decided_in_this_method": false}, "notes_on_the_results": {"notes": ["The free electrons' plasma energy is 3.20 eV (3.3 across c and 2.9 along c). The plasmon is given for light polarised across c, where the crystal conducts best. That polarisation's ε₁ first rises through zero at 0.44 eV, but with an ε₂ of 46 that is too damped to count as a plasmon. The lowest zero that is sharp, or has little loss, is the plasmon at 18.20 eV.", "Up to 8 eV, the mean ε₂ of the transitions between bands has local peaks of 69 at 1.0 eV and 9.0 at 4.4 eV. For light polarised across c, the ε₂ of the transitions between bands is already over 1 at 0.3 eV, the lowest energy that is looked at, so no onset is given. A clear window, in which it stays under 1 just above the plasmon, is looked for only where the plasmon lies under 5 eV.", "Between 0.5 and 5 eV, a small sphere of it in water absorbs with its most prominent peak at 3.64 eV, where its cross-section for each volume is 51 μm² per μm³ and ε is −0.96 + 6.6i. The sphere's plasmon needs ε₁ near −3.5 and a small ε₂.", "From 4.79 eV to 4.87 eV, ε₁ is negative for one polarisation and positive for another, and that is the widest of several such stretches. But to count as hyperbolic it has to be larger in size than ε₂ in both, and no such range is 0.05 eV wide. Within that stretch it comes nearest at 4.84 eV, where ε is 0.06 + 8.0i across c and −0.19 + 7.7i along c.", "The remaining notes are on the crystal's structure and ground state.", "The magnetic order is undecided, since the lowest states are too close to rank with confidence. DFT often gives a metal weak moments that the real one lacks, so this one's may not be real."]}, "run_times": {"this_property": ["r²SCAN single point with independent-particle optics (12 atoms, 784 k-points, 196-point k-mesh for the optics, 187 bands, k·p interpolation between the k-points, spin-polarised): 77 s on 16 vCPUs (AMD EPYC)."]}}